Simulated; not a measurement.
{"formula": "Cu2O(SeO3)", "space_group": "P2_13", "property": "magnetic ground state among collinear orders", "method": {"name": "r²SCAN", "program": "dft", "known_error": "On insulators without a U in our tests, it told rightly whether a magnet has a net moment or is an antiferromagnet in 124 of 135, missed measured ordered moments by 0.4 μB on average, and gave an order to 9 of 22 that really have none. Its competing phases and elements may have used any of our builds. Put on one zero, their energies agreed within 0.13 meV per atom in nine of ten, but about one magnetic run in fifty ended in another state."}, "notes": ["The moments are spins alone, and a site's is that within a sphere whose radius is about 0.4 of its atom's shortest bond.", "A label such as Cu1 counts that element's sites, in the structure's order.", "A real form can lie above another if it is made at high pressure or temperature. DFT can also misrank two forms, as r²SCAN puts rutile above anatase, and hcp Co above bcc.", "r²SCAN binds monovalent Cu in oxides too weakly against divalent Cu and the metal, by about 0.1 eV for each Cu atom in our test against measurement. So it makes Cu₂O unstable against CuO and Cu, though the real one is stable."], "caution": "Some of these results are doubtful; see the notes after them.", "structure": {"cell": {"a": 8.927}, "sites": [["Cu", "4a", 0.3641, 0.3641, 0.3641], ["Cu", "12b", 0.1173, 0.3768, 0.1263], ["Se", "4a", 0.0388, 0.0388, 0.0388], ["Se", "4a", 0.7917, 0.7917, 0.7917], ["O", "4a", 0.2396, 0.2396, 0.2396], ["O", "4a", 0.4872, 0.4872, 0.4872], ["O", "12b", 0.0176, 0.2832, 0.7317], ["O", "12b", 0.0199, 0.7194, 0.438]], "relaxed_in": "r²SCAN", "starting_structure": "a calculated one from the Materials Project"}, "values": {"magnetic_order": "ferrimagnetic", "kind_of_order_is_decided_in_this_method": true, "net_moment_μB_per_formula_unit": 1.0, "magnetisation_T": 0.13, "site_moments_μB": {"Cu1": -0.59, "Cu2": 0.65, "O1": 0.17, "O2": 0.15, "O4": 0.07}, "list_of_orders": [{"order": "the ground state's order (spins opposed in all of the Cu1–Cu2 pairs at 3.04 Å and none of the Cu2–Cu2 pairs at 3.07 Å)", "energy_meV_per_magnetic_atom": -16.5}, {"order": "spins opposed in all of the Cu1–Cu2 pairs at 3.04 Å and half of the Cu2–Cu2 pairs at 3.07 Å", "energy_meV_per_magnetic_atom": -13.4}, {"order": "spins opposed in all of the Cu1–Cu2 pairs at 3.04 Å and 2/3 of the Cu2–Cu2 pairs at 3.07 Å", "energy_meV_per_magnetic_atom": -12.5}, {"order": "parallel spins", "energy_meV_per_magnetic_atom": 0}]}, "measured": ["The measured magnetic order is ferrimagnetic, one Cu spin in four reversed, in a long helix, at 20 K, by neutron diffraction, on a powder (Franke et al., arXiv:1807.11333, 2018).", "The measured net moment is 1 μB per formula unit, at 2 K, by SQUID magnetometry, on a single crystal (Miller et al., arXiv:1006.4676, 2010).", "A real order can be non-collinear, or repeat over a longer distance than any of the few arrangements that are calculated.", "A measured moment includes the orbital part, which a calculation without spin–orbit coupling leaves out.", "Measured: net moment 0.143 μB/atom (at 2 K, by SQUID magnetometry, on a single crystal).", "Measured: saturation moment per atom 0.151 μB (single crystal, 5 K, magnetometry).", "Measured: saturation moment per atom 0.1429 μB (single crystal, 2 K, SQUID magnetometry)."], "ground_state": {"method": "r²SCAN", "program": "dft", "energy_above_hull_meV_per_atom": 8}, "notes_on_the_results": {"notes": ["By their coarse meshes of k-points, the list's energies can be several meV off.", "The crystal lies 8 meV per atom above another structure of this formula, one from the Materials Project in space group P2_1/c.", "Spins are opposed in all of the Cu1–Cu2 pairs at 3.06 Å and in none of the Cu2–Cu2 pairs at 3.22 Å.", "This is the lowest state found from 79 collinear starts. The list's distances and energies, per Cu, are from rougher runs with fewer k-points, on the structure relaxed from parallel spins. With the two compared states relaxed and with the full k-points, this state lies 18.9 meV per Cu below parallel spins. The list leaves out further states, from −12.5 up.", "Without a U, the gap in r²SCAN of a compound with moments on an open d shell can be several times too narrow."]}}